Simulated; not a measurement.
{"formula": "Ba2FeO4", "space_group": "I4/mmm", "property": "orbital make-up of the electronic states", "method": {"name": "r²SCAN+U (U = 2.5 eV on Fe), with Löwdin's projections of the states", "program": "our DFT code", "known_error": "In our tests on eleven compounds of Cr to Ni, VASP's U, which acts on other orbitals than our DFT code's, gave the d states 1 to 9 points more of the valence edge, in one made the lowest empty state another band's, and moved the d states' centre up by up to 0.4 eV and the anion's p down by up to 0.6 in the five where those were compared, while another choice of orbitals often changes a share by 10 to 60% of itself."}, "notes": ["Our DFT code projects the states on free atoms' orbitals, made orthogonal by Löwdin's method, and our own script averages over energy, so counts and shares are approximate.", "A shell's centre is the mean energy of the middle 80% of its filled states, over all its element's atoms, and its marks are the means around their 10% and 90% points. Its count includes its share of the bonds, so a formally empty shell has one too.", "What a shell has below the lowest energy that is counted, as in the 2s bands of N, O and F, is left out, so its count can be short.", "Energies are from the Fermi level, and states are counted down to −12 eV, or −17 for Ba 5p. A shell may have gaps between its marks, so its centre is a mean and needn't be a level. Weight in a distant band can pull a mark far out, and the centre too.", "The U lowers the filled states of the shell that it acts on and raises the empty ones, so these figures depend on its size.", "Densities of states are of both spins, and are converged to about 5%, except beside narrow peaks and in dips. Those at the Fermi level are averaged over about 0.1 eV, so beside a steep edge they take in its tail.", "The rest of the states lies in shells that aren't named, such as most elements' outer s, or in no orbital, as between the atoms. Most metals' empty p shells aren't projected on, so their neighbours' counts and shares take in part of that weight.", "The empty d shell of Ba is projected on for the shares, and not for the counts.", "The d shell of Ba is wide enough to take in part of the neighbours' states, so its weight at the Fermi level can be too high.", "These states are calculated without spin–orbit coupling, which would split Ba 5p.", "The remaining notes are on the crystal's structure and ground state.", "r²SCAN+U can choose the wrong magnetic order, or give one to a crystal that really has none."], "caution": "The crystal's structure or ground state is in some doubt; see the notes after the results.", "values": {"filled_shells": {"Ba 5p": {"electrons_per_atom": 5.8, "centre_eV": -11.21, "lower_mark_eV": -11.7, "upper_mark_eV": -10.0}, "Fe 3d": {"electrons_per_atom": 5.7, "centre_eV": -6.13, "lower_mark_eV": -7.2, "upper_mark_eV": -2.6}, "O 2p": {"electrons_per_atom": 5.2, "centre_eV": -2.4, "lower_mark_eV": -5.1, "upper_mark_eV": -1.1}}, "states_at_the_fermi_level_per_eV_per_atom": 0.085, "mean_states_per_eV_per_atom_in_ranges_from_the_fermi_level": {"−1.5 to 0 eV": 0.56, "−0.3 to 0 eV": 0.081, "0 to 0.3 eV": 0.092, "0 to 1.5 eV": 0.12}, "shares_at_the_fermi_level_percent": {"O 2p": 72, "Fe 3d": 20, "Ba 5d": 2, "the rest": 5}, "states_at_the_fermi_level_per_eV_per_atom_of_its_element": {"Ba 5d": 0.007, "Fe 3d": 0.12, "O 2p": 0.11}}, "structure": {"cell": {"a": 4.017, "c": 13.054}, "sites": [["Ba", "4e", 0, 0, 0.3578], ["Fe", "2a", 0, 0, 0], ["O", "4c", 0, 0.5, 0], ["O", "4e", 0, 0, 0.1467]], "relaxed_in": "r²SCAN+U (U = 2.5 eV on Fe)", "starting_structure": "a calculated one from the Alexandria database"}, "ground_state": {"method": "r²SCAN+U", "program": "our DFT code", "energy_above_hull_meV_per_atom": 9, "magnetic_order": "ferromagnetic", "kind_of_order_is_decided_in_this_method": false}, "notes_on_the_results": {"notes": ["Within 1.5 eV of the Fermi level the density of states, per eV and atom and averaged over about 0.1 eV, is highest (1.30) at −1.35 eV. It stays above half of that from −2.63 to −0.83 eV, which reaches beyond those 1.5 eV. Within 1.5 eV of the Fermi level it is lowest (0.048) at +1.15 eV.", "The remaining notes are on the crystal's structure and ground state.", "The crystal lies 9 meV per atom above another structure of this formula, one from our own calculations in space group Cmce.", "The magnetic order is undecided, since the lowest states are too close to rank with confidence.", "The Fe ions lie on a symmetry axis and, by a rough count from the net moment, may have their d level partly filled, and no run started from a Jahn–Teller distortion that alternates from ion to ion. So r²SCAN+U could have missed a gap that needs such a distortion, or an order of the orbitals or charges.", "The electrons with a U may settle in several states, and this is the lowest that a search found in this cell.", "The crystal comes out as a metal with its U, which suits insulators: a U favours moments, and an order of charges or orbitals that would open a gap can be missed."]}, "run_times": {"this_property": ["Our DFT code, r²SCAN+U single point with density of states, 2 runs (7 atoms, 9×9×9 k-mesh, 17×17×17 k-mesh for the density of states, spin-polarised): 30 to 33 s each on 16 vCPUs (AMD EPYC).", "Of these, the runs added for the analysis of the shells (methods run: r²SCAN+U) used 8.8 vCPU-minutes.", "Of these, the runs added for the analysis of the Fermi level (methods run: r²SCAN+U) used 8.0 vCPU-minutes.", "A calculation may also rest on runs that weren't added for it."]}}